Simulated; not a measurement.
{"material": "amorphous Si₆₀B₂₂Al₁₈ oxide", "nominal_atomic_percent": {"Al": 6.43, "B": 7.86, "O": 64.29, "Si": 21.43}, "how_its_cells_were_made": "The learned potential PET-MAD-S 1.6 cooled 6 melts of about 98 atoms (starting temperature 4300 to 4500 K) at 120 K/ps, with its pressure corrected to DFT's, to 45% of their starting temperature, and then to 300 K in a few ps. VASP, in r²SCAN+rVV10 without spin, then relaxed each glass's atoms and volume at 0 K. Springs kept the hot anions from pairing. So fast a quench leaves more disorder than a real glass has, and the composition may really crystallise or unmix.", "cell": "Number 4 of 6. One cell's values scatter about the glass's.", "atoms_in_the_cell": {"Al": 6, "B": 8, "O": 63, "Si": 21}, "structure": {"method": "A learned potential's quench, last relaxed in r²SCAN+rVV10 by our DFT code.", "cubic_cell_side_angstrom": 11.218, "positions_angstrom": {"Al": [[7.94, 9.04, 6.8], [6.71, 7.13, 4.51], [0.3, 7.59, 9.41], [5.35, 2.17, 3.91], [10.93, 8.64, 4.04], [1.19, 6.23, 4.94]], "B": [[3.58, 3.54, 5.66], [7.02, 6.47, 7.06], [2.23, 8.05, 3.11], [10.25, 3.8, 2.2], [5.46, 2.65, 8.8], [2.35, 7.25, 10.35], [10.66, 3.05, 11.08], [6.67, 2.54, 1.61]], "O": [[10.75, 6.77, 4.39], [2.78, 9.28, 7.27], [3.25, 10.85, 9.29], [9.43, 10.98, 1.0], [3.51, 6.87, 10.9], [8.11, 5.2, 10.3], [4.6, 3.38, 4.83], [9.45, 8.28, 6.54], [2.16, 7.13, 8.92], [9.42, 4.31, 5.01], [4.96, 6.44, 4.72], [9.7, 9.53, 3.29], [0.29, 8.77, 8.19], [1.21, 7.66, 10.92], [4.7, 1.84, 9.59], [0.75, 3.82, 7.4], [9.72, 2.05, 11.02], [5.4, 10.18, 1.89], [6.34, 3.53, 9.33], [7.21, 3.45, 0.73], [6.11, 5.48, 6.8], [7.76, 9.11, 1.67], [8.19, 0.23, 9.91], [7.46, 9.32, 8.44], [10.91, 3.7, 1.02], [3.49, 8.47, 2.78], [5.73, 7.82, 0.61], [10.14, 10.69, 7.26], [6.58, 0.41, 7.78], [1.61, 6.97, 6.41], [9.92, 5.08, 2.58], [0.11, 3.49, 9.96], [7.96, 6.41, 7.99], [4.02, 0.3, 6.84], [6.61, 2.82, 2.93], [6.91, 7.62, 6.22], [4.13, 7.14, 7.16], [6.17, 1.37, 1.08], [4.36, 1.11, 3.0], [4.44, 6.05, 2.06], [5.33, 2.57, 7.42], [11.13, 2.3, 5.38], [5.73, 10.64, 10.04], [10.81, 11.18, 9.84], [10.41, 1.85, 8.11], [8.65, 1.66, 5.1], [7.67, 10.27, 5.6], [10.18, 6.56, 9.42], [0.36, 9.29, 5.49], [2.55, 2.66, 5.82], [2.5, 6.78, 3.8], [9.99, 2.72, 3.01], [3.52, 4.75, 6.36], [9.49, 4.3, 8.24], [1.37, 0.33, 7.72], [7.8, 0.09, 3.2], [5.87, 7.95, 3.2], [3.85, 0.43, 0.44], [1.07, 4.55, 4.84], [5.56, 5.29, 11.03], [6.12, 1.09, 5.25], [8.14, 6.4, 4.04], [1.05, 8.56, 2.94]], "Si": [[10.73, 9.2, 6.84], [8.97, 5.63, 9.0], [9.76, 2.74, 4.63], [4.92, 0.47, 1.66], [4.22, 7.07, 3.3], [9.54, 0.47, 10.76], [4.62, 5.89, 6.3], [7.03, 10.72, 9.07], [4.39, 0.34, 10.15], [5.46, 1.05, 6.83], [6.2, 8.82, 1.78], [11.03, 0.37, 8.26], [10.81, 3.37, 8.43], [1.06, 3.32, 5.88], [2.82, 10.82, 7.74], [7.68, 0.4, 4.79], [9.54, 5.64, 4.05], [2.6, 7.69, 7.42], [4.81, 6.49, 0.53], [6.81, 4.33, 10.67], [8.73, 10.27, 2.28]]}}, "density": {"method": "The volume that VASP's r²SCAN+rVV10 gave after the learned potential's quench.", "known_error": "It was 4% from the measured density (root mean square) in 45 oxide glasses and dense films.", "g_per_cm3": 2.17}, "thermal_conductivity": {"method": "Calculated by the harmonic theory of Allen and Feldman, in r²SCAN+rVV10 without spin, by our plane-wave PAW DFT code. That relaxed the cell's atoms again at its volume, to 0.003 eV/Å, and found its force constants by perturbation theory, at 500 eV and Γ. They were interpolated to 4×4×4 wavevectors, with the long-ranged forces of the Born charges. A mode's diffusivity sums its couplings to the others by the heat flux, and we gave that sum's delta function a Gaussian's standard deviation of 1.6 meV, which is four spacings of the lower half of the modes. The modes have Bose–Einstein statistics, and the structure is frozen at every temperature. Anharmonicity, the long free paths of sound waves, any electrons' heat and a film's interfaces are left out.", "known_error": "It usually reads low, and it failed its check on films. For about 55 bulk oxide glasses at room temperature, it gave a median 0.8 of the measured value, and 0.65 to 1.1 for eight in ten. About a quarter of those were measured as diffusivities, which we multiplied by our own heat capacities. For 19 oxide and nitride films the median was 0.8 too, but that range was 0.5 to 1.6, and it predicted the changes between one laboratory's films no better than assuming none. In–Zn and In–Ga–Zn oxides read 0.45 to 0.75, and no oxide of Hf or Zr could be checked. Other temperatures are nearly unchecked, and the cold values can be much lower still, as Si₃N₄'s was at 100 K.", "at_300_k_w_per_m_k": 0.82, "along_x_y_and_z_at_300_k_w_per_m_k": [0.864, 0.704, 0.893], "by_temperature_w_per_m_k": {"100 K": 0.392, "150 K": 0.552, "200 K": 0.668, "250 K": 0.754, "300 K": 0.82, "400 K": 0.912, "500 K": 0.97, "600 K": 1.01}}, "dielectric_response": {"method": "Perturbation theory in r²SCAN+rVV10 by our DFT code, on a shifted 2×2×2 mesh, with the ions' part from the harmonic modes at Γ. One soft mode can dominate that part in a cell.", "known_error": "These weren't themselves checked against measurements. In 356 oxide cells both constants were a median 2% above those of a method in VASP, whose static constant erred by about 25% against measured oxides. That one was 1.6 to 1.8 times too high for five of nine films with much La or Zr, and only 0.4 to 0.6 of the four highest measured constants, those of Nb₂O₅, SrTa₂O₆, LaLuO₃ and a bismuth borate.", "electronic_dielectric_constant": 2.17, "static_dielectric_constant": 4.1, "mean_born_charges_e": {"Al": 2.65, "B": 2.14, "O": -1.6, "Si": 3.23}}, "run_times": ["r²SCAN+rVV10 relaxation, perturbation theory with a field and Allen–Feldman sums in our DFT code (98 atoms): 358 s on 16 vCPUs (AMD EPYC)."]}